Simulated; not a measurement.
{"material": "amorphous SiO₂/largely crystalline HfO₂ with an oxide layer of 75% Sn and 25% Nd", "family": "dipole layers between amorphous silica and largely crystalline hafnia", "design": {"dopant": "Sn", "codopant": "Nd", "share": 25}, "added_cations_1e14_per_cm2": {"Nd": 1.81, "Sn": 5.44}, "method": "Learned potentials made this structure. NEP89 quenched the two films, and PET-MAD relaxed them, and then, with every mass set to 25 u, melted the middle of the stack at 5000 K, held it at 3200 K for 4.5 ps, cooled it to 1400 K in 9 ps and then to 100 K, and relaxed it. r²SCAN in our DFT code at 500 eV (PAW, Γ point, dipole correction) then relaxed it for up to 12 steps, towards 0.12 eV/Å. Atoms tagged 0 stayed where the potentials put them, and those tagged 2 moved as one body. The undoped stacks' and crystalline oxides' values were calculated beforehand in our DFT code, with the same PAW files. A threshold shift is the vacuum step of a blank, which is the same stack with a layer of HfO₂, less this stack's. The learned potential is poor for open 4f shells, so it melted La in place of Nd, and only the DFT relaxation tells the two apart. There Nd is trivalent, with its 4f electrons held in the core, so their levels are left out of the gap.", "check_against_measurements": "This method missed its check: for six elements, differences between mean shifts were 0.32 V off, where 0.25 was allowed and predicting no change gives 0.44. That supports a large change's direction, and not its size. The other quantities are unchecked. No measured shift was compared for Nd. No measured shift was compared for Sn.", "limits": "There is no silicon channel, gate metal or fixed charge, and the layer was put at the interface by hand. The potentials have no explicit long-range electrostatics. PET-MAD's energies favour large dipoles more than r²SCAN's do, so it probably exaggerates differences between layers. The slab's free faces can set its gap. The melt's height is fixed by an assumed volume for each oxide, which the added thickness mostly repeats.", "note": "This is one small glass. Its step scatters from glass to glass by 0.6 to 1.2 V, depending on the layer, so only the mean of many is a prediction. A state's shares are as our DFT code divides it among the atoms, and another division would give other shares.", "caution": "Some of these results are doubtful; see the notes after them.", "zero_of_the_shifts": "The blank only adds HfO₂ to HfO₂, which should shift nothing, yet its vacuum step lies 0.26 ± 0.05 V from that of the stack with no layer, for an unknown cause. So the zero of these shifts is unsure by about that much, and those from the blank were mostly more negative than the measured ones. This layer's mean shift is negative from the blank and positive from the stack with no layer, so the calculation doesn't show which way it moves a threshold.", "threshold_shift_of_all_cells_V": {"mean": -0.174, "standard_error": 0.07, "cells": 122, "mean_from_the_stack_with_no_layer": 0.072}, "r2SCAN": {"vacuum_step_hafnia_less_silica_eV": -1.226, "slab_gap_eV": 2.97, "highest_filled_state_shares": {"O": 0.96, "Si": 0.0, "Hf": 0.04, "Nd": 0.0, "Sn": 0.0}, "lowest_empty_state_shares": {"O": 0.58, "Si": 0.05, "Hf": 0.04, "Nd": 0.01, "Sn": 0.33}, "threshold_shift_V": -0.67, "largest_force_left_eV_per_angstrom": 0.104, "dopants": {"Nd": {"effective_coordination_number": 6.61, "oxygen_bond_angstrom": 2.438, "share_of_its_oxygens_on_Si": 0.4, "share_of_its_oxygens_on_Hf": 0.53}, "Sn": {"effective_coordination_number": 4.69, "oxygen_bond_angstrom": 1.998, "share_of_its_oxygens_on_Si": 0.42, "share_of_its_oxygens_on_Hf": 0.46}}, "Si_O_Si_bridges": 41, "oxygens_on_one_Si": 14, "O_O_bonds": 0}, "structure_from_the_learned_potentials": {"cell_angstrom": [10.5, 10.5, 30.0], "elements": "O O O O Si Si O Si Si Si Si O O Si O O O O Si O O O Si O O O Si Si O Si Si Si Si O O O O Si O O O Si O Si O O O O Si O O O O O O Si Si O Si O O O O O Si O O O O Si O O Hf O O O O O O O O O O O O O O Hf O Hf O Hf O O Hf O O O O O Hf Hf O Hf O O O O O Hf O Hf Hf Hf O Hf O Hf O Hf O O O O O O Hf Hf Hf O Hf O O O Hf Hf Hf O O O O Hf Hf O Nd O Sn O O O O O Nd O O O Sn O O O Sn O Sn Sn O O Sn", "tags": "11100110101111110100100100100100010101110111101110000011010011101010010111211112112221122211221212112121222222211222121212121112221211212112111211111111111111111111111", "positions_angstrom": [[0.674, 10.246, 12.134], [1.664, 9.522, 17.045], [0.301, 6.335, 13.711], [1.158, 9.436, 7.576], [10.282, 9.322, 8.382], [7.504, 6.727, 14.902], [5.411, 3.153, 14.463], [3.871, 9.848, 6.89], [10.426, 6.067, 15.254], [7.702, 5.45, 6.841], [3.722, 0.244, 9.812], [4.636, 6.812, 11.327], [1.36, 5.885, 11.357], [8.512, 9.572, 13.846], [5.033, 0.981, 16.056], [7.164, 6.085, 13.485], [6.388, 6.367, 6.642], [8.652, 9.457, 12.239], [8.786, 3.986, 9.234], [4.925, 8.612, 6.72], [10.225, 4.478, 9.784], [4.45, 1.598, 9.211], [5.206, 7.167, 7.403], [9.178, 1.368, 11.481], [5.641, 7.363, 8.968], [8.546, 9.056, 5.802], [0.32, 8.574, 17.098], [4.771, 2.083, 7.698], [7.656, 3.997, 6.107], [1.279, 4.715, 10.244], [1.164, 9.407, 5.964], [3.706, 4.853, 8.298], [9.131, 0.048, 6.205], [4.869, 4.941, 9.457], [3.899, 6.18, 7.362], [7.795, 3.247, 10.272], [9.299, 10.493, 7.834], [7.134, 5.086, 12.247], [5.375, 8.998, 13.652], [6.29, 6.686, 15.933], [9.624, 7.906, 7.921], [9.768, 10.306, 11.375], [1.712, 2.176, 13.073], [8.038, 2.53, 11.692], [4.089, 2.309, 12.219], [0.422, 7.996, 5.556], [2.484, 0.928, 10.65], [7.056, 5.937, 10.854], [5.586, 6.245, 10.159], [3.931, 3.467, 7.466], [6.352, 2.299, 7.566], [4.395, 0.877, 6.655], [0.125, 0.099, 5.498], [2.744, 9.601, 5.705], [8.323, 3.946, 12.533], [2.584, 2.196, 11.664], [9.46, 7.758, 6.286], [2.566, 7.536, 13.082], [7.792, 2.586, 6.912], [8.871, 6.288, 6.065], [5.708, 4.33, 12.209], [6.675, 1.924, 12.336], [7.891, 8.267, 14.56], [8.246, 1.367, 5.923], [5.443, 2.887, 12.863], [8.867, 2.793, 8.123], [1.907, 3.39, 10.872], [2.251, 5.004, 8.997], [7.91, 5.144, 8.447], [1.74, 6.141, 12.924], [3.472, 9.816, 8.478], [10.142, 9.582, 9.975], [1.731, 2.367, 19.318], [3.182, 9.454, 20.818], [1.463, 9.424, 24.499], [5.653, 5.789, 20.455], [3.592, 5.618, 16.718], [8.185, 4.318, 18.91], [8.414, 5.955, 20.909], [6.705, 5.926, 24.502], [8.403, 9.502, 20.77], [0.46, 1.887, 15.293], [1.777, 7.674, 22.682], [9.52, 9.429, 24.449], [9.517, 5.933, 24.456], [7.116, 2.445, 16.929], [0.414, 2.417, 20.82], [5.558, 0.676, 24.07], [4.307, 4.183, 22.489], [8.149, 5.929, 22.98], [8.415, 0.788, 18.826], [9.794, 7.651, 20.395], [4.307, 0.676, 22.484], [7.033, 4.178, 22.686], [7.035, 2.48, 19.098], [7.032, 0.677, 22.686], [3.177, 0.658, 18.686], [4.263, 5.936, 24.447], [0.325, 5.912, 20.242], [8.832, 6.006, 15.509], [5.561, 4.178, 24.074], [3.156, 0.338, 16.44], [7.031, 7.678, 22.688], [4.391, 4.127, 20.296], [1.78, 0.676, 22.682], [9.56, 0.678, 22.496], [9.519, 2.427, 24.451], [6.706, 9.428, 24.502], [1.778, 4.18, 22.676], [2.895, 9.425, 22.966], [4.264, 9.429, 24.439], [4.586, 0.66, 20.352], [4.448, 7.561, 20.35], [0.315, 0.676, 24.077], [9.559, 4.18, 22.497], [5.557, 7.677, 24.074], [3.248, 7.845, 18.712], [0.315, 4.177, 24.077], [2.982, 3.909, 18.902], [0.313, 7.675, 24.08], [5.639, 2.494, 20.619], [1.462, 5.922, 24.5], [0.446, 9.39, 20.675], [1.462, 2.43, 24.493], [5.919, 0.745, 18.865], [5.53, 3.833, 18.394], [7.155, 9.508, 18.951], [2.898, 5.928, 22.969], [8.147, 9.428, 22.978], [4.265, 2.428, 24.438], [9.75, 4.166, 20.344], [6.706, 2.427, 24.498], [0.558, 7.943, 18.616], [3.138, 2.294, 20.843], [8.15, 2.427, 22.976], [1.891, 9.486, 19.251], [2.896, 2.429, 22.964], [8.38, 2.441, 20.775], [0.639, 0.677, 18.88], [9.56, 7.674, 22.496], [3.199, 5.928, 20.805], [5.264, 2.968, 16.417], [9.733, 0.67, 20.416], [4.307, 7.676, 22.486], [8.955, 0.978, 16.479], [2.437, 4.821, 13.608], [0.958, 0.474, 13.902], [0.652, 4.743, 15.864], [9.503, 9.393, 17.113], [7.0, 9.643, 16.975], [3.046, 2.534, 16.205], [0.55, 7.276, 16.161], [1.715, 5.685, 18.221], [0.369, 3.716, 18.657], [7.552, 0.261, 14.444], [5.824, 7.434, 18.567], [4.152, 8.414, 12.292], [4.325, 9.054, 16.324], [8.334, 7.645, 18.95], [2.684, 10.47, 14.591], [5.968, 9.82, 15.327], [9.929, 9.908, 14.566], [7.202, 6.009, 19.24], [4.618, 7.211, 16.968], [5.657, 9.294, 20.374], [4.424, 9.793, 10.914], [1.787, 3.404, 14.87]]}, "structure_after_r2SCAN": {"cell_angstrom": [10.5, 10.5, 30.0], "elements": "O O O O Si Si O Si Si Si Si O O Si O O O O Si O O O Si O O O Si Si O Si Si Si Si O O O O Si O O O Si O Si O O O O Si O O O O O O Si Si O Si O O O O O Si O O O O Si O O Hf O O O O O O O O O O O O O O Hf O Hf O Hf O O Hf O O O O O Hf Hf O Hf O O O O O Hf O Hf Hf Hf O Hf O Hf O Hf O O O O O O Hf Hf Hf O Hf O O O Hf Hf Hf O O O O Hf Hf O Nd O Sn O O O O O Nd O O O Sn O O O Sn O Sn Sn O O Sn", "tags": "11100110101111110100100100100100010101110111101110000011010011101010010111211112112221122211221212112121222222211222121212121112221211212112111211111111111111111111111", "positions_angstrom": [[0.664, 10.164, 12.135], [1.619, 9.315, 17.036], [0.269, 6.188, 13.72], [1.158, 9.436, 7.576], [10.282, 9.322, 8.382], [7.468, 6.618, 14.898], [5.416, 3.014, 14.456], [3.871, 9.848, 6.89], [10.377, 5.894, 15.252], [7.702, 5.45, 6.841], [3.722, 0.233, 9.813], [4.623, 6.789, 11.325], [1.367, 5.819, 11.383], [8.492, 9.464, 13.847], [4.993, 0.778, 16.021], [7.154, 6.004, 13.468], [6.388, 6.367, 6.642], [8.636, 9.403, 12.237], [8.786, 3.986, 9.234], [4.925, 8.612, 6.72], [10.229, 4.46, 9.786], [4.45, 1.598, 9.211], [5.206, 7.167, 7.403], [9.187, 1.323, 11.491], [5.641, 7.363, 8.968], [8.546, 9.056, 5.802], [0.286, 8.358, 17.096], [4.771, 2.083, 7.698], [7.656, 3.997, 6.107], [1.286, 4.676, 10.246], [1.164, 9.407, 5.964], [3.706, 4.853, 8.298], [9.131, 0.048, 6.205], [4.872, 4.935, 9.448], [3.899, 6.18, 7.362], [7.804, 3.218, 10.261], [9.299, 10.493, 7.834], [7.117, 5.018, 12.23], [5.38, 8.929, 13.602], [6.211, 6.592, 15.877], [9.624, 7.906, 7.921], [9.756, 10.255, 11.382], [1.708, 2.073, 13.09], [8.036, 2.476, 11.673], [4.078, 2.244, 12.21], [0.422, 7.996, 5.556], [2.466, 0.894, 10.637], [7.034, 5.893, 10.854], [5.578, 6.239, 10.154], [3.931, 3.467, 7.466], [6.352, 2.299, 7.566], [4.395, 0.877, 6.655], [0.125, 0.099, 5.498], [2.744, 9.601, 5.705], [8.312, 3.883, 12.525], [2.565, 2.142, 11.672], [9.46, 7.758, 6.286], [2.562, 7.417, 13.126], [7.792, 2.586, 6.912], [8.871, 6.288, 6.065], [5.696, 4.254, 12.212], [6.678, 1.855, 12.31], [7.872, 8.152, 14.546], [8.246, 1.367, 5.923], [5.441, 2.803, 12.852], [8.867, 2.793, 8.123], [1.888, 3.341, 10.883], [2.251, 5.004, 8.997], [7.91, 5.144, 8.447], [1.729, 6.025, 12.961], [3.472, 9.816, 8.478], [10.13, 9.558, 9.973], [1.676, 2.148, 19.299], [3.134, 9.202, 20.799], [1.406, 9.167, 24.48], [5.607, 5.539, 20.437], [3.486, 5.442, 16.708], [8.117, 4.07, 18.901], [8.36, 5.708, 20.884], [6.648, 5.669, 24.482], [8.356, 9.256, 20.732], [0.394, 1.752, 15.296], [1.72, 7.417, 22.663], [9.464, 9.172, 24.43], [9.46, 5.676, 24.437], [7.102, 2.196, 16.913], [0.362, 2.194, 20.798], [5.501, 0.419, 24.051], [4.251, 3.926, 22.47], [8.093, 5.672, 22.961], [8.38, 0.554, 18.793], [9.749, 7.41, 20.377], [4.251, 0.419, 22.465], [6.976, 3.921, 22.667], [6.99, 2.219, 19.091], [6.975, 0.42, 22.666], [3.139, 0.416, 18.657], [4.207, 5.679, 24.428], [0.274, 5.67, 20.213], [8.782, 5.872, 15.514], [5.505, 3.921, 24.054], [3.117, 0.121, 16.438], [6.975, 7.421, 22.669], [4.332, 3.884, 20.279], [1.724, 0.419, 22.663], [9.503, 0.421, 22.476], [9.462, 2.17, 24.432], [6.65, 9.171, 24.483], [1.721, 3.923, 22.657], [2.839, 9.168, 22.947], [4.208, 9.172, 24.42], [4.534, 0.413, 20.337], [4.396, 7.308, 20.337], [0.258, 0.419, 24.058], [9.502, 3.923, 22.478], [5.5, 7.42, 24.055], [3.2, 7.603, 18.683], [0.259, 3.92, 24.058], [2.909, 3.711, 18.902], [0.256, 7.418, 24.061], [5.586, 2.249, 20.6], [1.405, 5.666, 24.481], [0.4, 9.147, 20.661], [1.405, 2.173, 24.474], [5.874, 0.492, 18.858], [5.464, 3.569, 18.37], [7.115, 9.265, 18.936], [2.841, 5.671, 22.949], [8.091, 9.171, 22.959], [4.208, 2.172, 24.419], [9.699, 3.93, 20.323], [6.649, 2.17, 24.478], [0.523, 7.7, 18.602], [3.083, 2.045, 20.814], [8.093, 2.17, 22.957], [1.846, 9.25, 19.243], [2.84, 2.172, 22.945], [8.33, 2.185, 20.752], [0.599, 0.446, 18.88], [9.503, 7.418, 22.477], [3.148, 5.69, 20.784], [5.267, 2.741, 16.404], [9.688, 0.432, 20.396], [4.25, 7.419, 22.467], [8.913, 0.742, 16.476], [2.407, 4.698, 13.65], [0.931, 0.363, 13.912], [0.588, 4.565, 15.874], [9.464, 9.161, 17.108], [6.98, 9.44, 16.962], [3.009, 2.334, 16.193], [0.544, 7.059, 16.172], [1.631, 5.452, 18.198], [0.311, 3.496, 18.626], [7.538, 0.137, 14.486], [5.768, 7.176, 18.545], [4.092, 8.368, 12.296], [4.289, 8.86, 16.303], [8.291, 7.387, 18.925], [2.633, 10.276, 14.581], [5.952, 9.632, 15.331], [9.909, 9.78, 14.573], [7.15, 5.766, 19.221], [4.532, 7.013, 16.964], [5.608, 9.035, 20.345], [4.391, 9.758, 10.926], [1.759, 3.259, 14.898]]}, "notes_on_the_results": {"known_limit": "Where our DFT code holds a lanthanide's 4f shell in the core, it uses pslibrary's PAW files with an added f projector. That projector was set by agreement with VASP, so a repeat in VASP isn't wholly independent. "}, "run_times": ["melt and quench of 2 cells with the learned potential PET-MAD, 64 runs (167 atoms): 2,183 to 5,127 s each on 4 vCPUs (AMD EPYC, Intel Xeon).", "r²SCAN relaxation in our DFT code, 128 runs (167 atoms): 126 to 1,354 s each on 16 vCPUs (AMD EPYC, Intel Xeon).", "HSE06 single point in our DFT code, 3 runs (167 atoms): 932 to 1,155 s each on 16 vCPUs (Intel Xeon)."]}